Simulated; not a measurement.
{"formula": "Sr7Ru4O19", "space_group": "C2/m", "property": "magnetic moments under pressure", "method": {"name": "r²SCAN, from cells of slightly less and more volume with the shape and atoms relaxed, at 0 K", "program": "dft", "known_error": "In our tests of r²SCAN on three strongly magnetic metals, the net moment's fall with pressure was within 12% of the measured one in two of them, but three times too small in YFe₂, and in 29 crystals whose d ln m/d ln V was 1 or more, another meta-GGA found no magnetic order in half, and typically differed by a factor of two in the rest."}, "notes": ["The remaining notes are on the crystal's structure and ground state.", "Without a U, r²SCAN can turn an insulating oxide or halide with moments into a metal.", "r²SCAN can give a metal moments that are too large, or that the real one lacks, and can choose the wrong order."], "caution": "The crystal's structure or ground state is in some doubt; see the notes after the results.", "structure": {"cell": {"a": 13.576, "b": 5.548, "c": 10.345, "beta": 98.58}, "sites": [["Sr", "2a", 0, 0, 0], ["Sr", "4i", 0.0793, 0, 0.6687], ["Sr", "4i", 0.2988, 0, 0.9086], ["Sr", "4i", 0.3616, 0, 0.5495], ["Ru", "4i", 0.1729, 0, 0.2847], ["Ru", "4i", 0.4634, 0, 0.1783], ["O", "2b", 0, 0.5, 0], ["O", "4i", 0.1042, 0, 0.433], ["O", "4i", 0.1989, 0, 0.119], ["O", "4i", 0.4513, 0, 0.355], ["O", "8j", 0.0704, 0.2551, 0.216], ["O", "8j", 0.1276, 0.2558, 0.8748], ["O", "8j", 0.2405, 0.2605, 0.6518]], "relaxed_in": "r²SCAN", "starting_structure": "a guess, made by putting other elements into another crystal's structure, and relaxing or resizing it with learned potentials"}, "values": {"log_moment_slope_with_log_volume": 0.3, "hydrostatic_bulk_modulus_GPa": 108}, "ground_state": {"method": "r²SCAN", "program": "dft", "energy_above_hull_meV_per_atom": 0, "magnetic_order": "antiferromagnetic"}, "notes_on_the_results": {"notes": ["With 2% less and more volume (steps of 0.02 in ln V), and the shape and atoms relaxed, in the same magnetic order, the pressure changes by +2.29 and −2.02 GPa, which is a bulk modulus of 108 GPa. Each 1% of volume changes a by 0.38%, b by 0.32% and c by 0.30%, and the angles too.", "The integral of the spin density's size, which is 0.26 μB per atom, changes by −0.60% when squeezed and by +0.60% when stretched, so d ln m/d ln V is 0.30.", "The remaining notes are on the crystal's structure and ground state.", "The ground state leaves out spin–orbit coupling, which is strong on Ru, and can change or remove the moments, and with them the order and any gap."]}, "run_times": {"this_property": ["r²SCAN relaxation in a fixed cell, 7 runs (60 atoms, 120 k-points, spin-polarised): from 2.6 min (3 steps) to 4.5 min (6 steps) on 16 vCPUs (AMD EPYC), summing to 26 min."]}}